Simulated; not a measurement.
{"series": "on α-cristobalite SiO₂(101) with 4.9 single silanols per nm²: SiMe₃(NC₄H₈) binds at O–H and loses L as HL", "what_changes": "which ligand L reacts", "about": "These values are gathered from the members' own records, and the series may have further members that aren't given here. A pair of members is compared in the methods that have both. The methods disagree on it if two put it in opposite orders, each by more than any stated margin, and it's otherwise too close to tell if one is within that margin. Signs are counted likewise. A percentage is null where the mean size is within the margin. Agreement between methods doesn't show that they're right.", "quantities": [{"quantity": "the barrier from the lowest earlier minimum on the surface to the saddle, in eV", "methods_and_checks": ["Plane-wave PAW DFT on slabs in the DFT code, with no zero-point terms. A learned potential proposed the structures, r²SCAN+rVV10 converged them, and any other method is a single point on those. This sort of step missed our check against measurements. Against 4 measured apparent activation energies, of silanes with silica's OH and of water with Al–CH₃, with zero-point terms added, r²SCAN+rVV10 was off by 0.27 eV on average (31% of their mean size), and too low in 2. On the same structures the error was 0.26 eV (30%) in HSE06-D3(BJ), 0.28 eV (33%) in rev-vdW-DF2, 0.48 eV (56%) in RPBE. Of 5 differences over 0.3 eV between those cases, r²SCAN+rVV10 had the right sign in 3, and was off by 0.45 eV (55%) on average. One reference was measured in supercritical CO₂, and one is our slope through two measured rates. No barrier of a metal precursor, or on a nitride, was checked. As a rough test of energies, one molecule's ligand exchanges in r²SCAN+rVV10 released this share of a whole cycle's measured heat, which includes the film's condensation: 72% for Al₂O₃. RPBE has no dispersion term, so can put a state that dispersion binds, as it does a large adsorbed molecule, far too high. The methods' agreement is therefore also counted without it. A value “on a cluster” is a hybrid's on the slab, corrected to the named method on a cluster that is cut from it, and so isn't independent of that hybrid's."], "members": [{"member": "Me", "r²SCAN+rVV10": 1.9, "CCSD(T) on a cluster": 2.03, "HSE06-D3(BJ)": 1.98, "rev-vdW-DF2": 1.81, "RPBE": 1.97, "ωB97M-V": 1.93}, {"member": "NC₄H₈", "note": "Its own record lists a doubt.", "r²SCAN+rVV10": 0.5, "CCSD(T) on a cluster": 0.45, "HSE06-D3(BJ)": 0.54, "rev-vdW-DF2": 0.5, "RPBE": 0.64, "ωB97M-V": 0.41}], "agreement": {"margin": 0.03, "all methods but CCSD(T) on a cluster and RPBE": {"on_each_member's_sign": {"agree": 2, "disagree": 0}, "on_each_pair's_order": {"agree": 1, "disagree": 0}}, "all methods": {"on_each_member's_sign": {"agree": 2, "disagree": 0}, "on_each_pair's_order": {"agree": 1, "disagree": 0}}, "HSE06-D3(BJ) against r²SCAN+rVV10": {"on_each_member's_sign": {"agree": 2, "disagree": 0}, "on_each_pair's_order": {"agree": 1, "disagree": 0}, "mean_difference": 0.06, "mean_absolute_difference_as_percent_of_the_mean_size": 5.0, "mean_absolute_difference_in_changes_between_members_as_percent_of_their_mean_size": 2.9}, "rev-vdW-DF2 against r²SCAN+rVV10": {"on_each_member's_sign": {"agree": 2, "disagree": 0}, "on_each_pair's_order": {"agree": 1, "disagree": 0}, "mean_difference": -0.045, "mean_absolute_difference_as_percent_of_the_mean_size": 3.7, "mean_absolute_difference_in_changes_between_members_as_percent_of_their_mean_size": 6.4}, "ωB97M-V against r²SCAN+rVV10": {"on_each_member's_sign": {"agree": 2, "disagree": 0}, "on_each_pair's_order": {"agree": 1, "disagree": 0}, "mean_difference": -0.03, "mean_absolute_difference_as_percent_of_the_mean_size": 5.0, "mean_absolute_difference_in_changes_between_members_as_percent_of_their_mean_size": 8.6}, "CCSD(T) on a cluster against r²SCAN+rVV10": {"on_each_member's_sign": {"agree": 2, "disagree": 0}, "on_each_pair's_order": {"agree": 1, "disagree": 0}, "mean_difference": 0.04, "mean_absolute_difference_as_percent_of_the_mean_size": 7.5, "mean_absolute_difference_in_changes_between_members_as_percent_of_their_mean_size": 12.9}, "RPBE against r²SCAN+rVV10": {"on_each_member's_sign": {"agree": 2, "disagree": 0}, "on_each_pair's_order": {"agree": 1, "disagree": 0}, "mean_difference": 0.105, "mean_absolute_difference_as_percent_of_the_mean_size": 8.8, "mean_absolute_difference_in_changes_between_members_as_percent_of_their_mean_size": 5.0}}}, {"quantity": "the largest rise on the whole way from the reactants to the products, any desorption included, in eV", "methods_and_checks": ["Plane-wave PAW DFT on slabs in the DFT code, with no zero-point terms. A learned potential proposed the structures, r²SCAN+rVV10 converged them, and any other method is a single point on those. This sort of step missed our check against measurements. Against 4 measured apparent activation energies, of silanes with silica's OH and of water with Al–CH₃, with zero-point terms added, r²SCAN+rVV10 was off by 0.27 eV on average (31% of their mean size), and too low in 2. On the same structures the error was 0.26 eV (30%) in HSE06-D3(BJ), 0.28 eV (33%) in rev-vdW-DF2, 0.48 eV (56%) in RPBE. Of 5 differences over 0.3 eV between those cases, r²SCAN+rVV10 had the right sign in 3, and was off by 0.45 eV (55%) on average. One reference was measured in supercritical CO₂, and one is our slope through two measured rates. No barrier of a metal precursor, or on a nitride, was checked. As a rough test of energies, one molecule's ligand exchanges in r²SCAN+rVV10 released this share of a whole cycle's measured heat, which includes the film's condensation: 72% for Al₂O₃. RPBE has no dispersion term, so can put a state that dispersion binds, as it does a large adsorbed molecule, far too high. The methods' agreement is therefore also counted without it. A value “on a cluster” is a hybrid's on the slab, corrected to the named method on a cluster that is cut from it, and so isn't independent of that hybrid's."], "members": [{"member": "Me", "r²SCAN+rVV10": 1.9, "CCSD(T) on a cluster": 2.03, "HSE06-D3(BJ)": 1.98, "rev-vdW-DF2": 1.81, "RPBE": 1.97, "ωB97M-V": 1.93}, {"member": "NC₄H₈", "note": "Its own record lists a doubt.", "r²SCAN+rVV10": 0.5, "CCSD(T) on a cluster": 0.45, "HSE06-D3(BJ)": 0.54, "rev-vdW-DF2": 0.52, "RPBE": 0.73, "ωB97M-V": 0.41}], "agreement": {"margin": 0.03, "all methods but CCSD(T) on a cluster and RPBE": {"on_each_member's_sign": {"agree": 2, "disagree": 0}, "on_each_pair's_order": {"agree": 1, "disagree": 0}}, "all methods": {"on_each_member's_sign": {"agree": 2, "disagree": 0}, "on_each_pair's_order": {"agree": 1, "disagree": 0}}, "HSE06-D3(BJ) against r²SCAN+rVV10": {"on_each_member's_sign": {"agree": 2, "disagree": 0}, "on_each_pair's_order": {"agree": 1, "disagree": 0}, "mean_difference": 0.06, "mean_absolute_difference_as_percent_of_the_mean_size": 5.0, "mean_absolute_difference_in_changes_between_members_as_percent_of_their_mean_size": 2.9}, "rev-vdW-DF2 against r²SCAN+rVV10": {"on_each_member's_sign": {"agree": 2, "disagree": 0}, "on_each_pair's_order": {"agree": 1, "disagree": 0}, "mean_difference": -0.035, "mean_absolute_difference_as_percent_of_the_mean_size": 4.6, "mean_absolute_difference_in_changes_between_members_as_percent_of_their_mean_size": 7.9}, "ωB97M-V against r²SCAN+rVV10": {"on_each_member's_sign": {"agree": 2, "disagree": 0}, "on_each_pair's_order": {"agree": 1, "disagree": 0}, "mean_difference": -0.03, "mean_absolute_difference_as_percent_of_the_mean_size": 5.0, "mean_absolute_difference_in_changes_between_members_as_percent_of_their_mean_size": 8.6}, "CCSD(T) on a cluster against r²SCAN+rVV10": {"on_each_member's_sign": {"agree": 2, "disagree": 0}, "on_each_pair's_order": {"agree": 1, "disagree": 0}, "mean_difference": 0.04, "mean_absolute_difference_as_percent_of_the_mean_size": 7.5, "mean_absolute_difference_in_changes_between_members_as_percent_of_their_mean_size": 12.9}, "RPBE against r²SCAN+rVV10": {"on_each_member's_sign": {"agree": 2, "disagree": 0}, "on_each_pair's_order": {"agree": 1, "disagree": 0}, "mean_difference": 0.15, "mean_absolute_difference_as_percent_of_the_mean_size": 12.5, "mean_absolute_difference_in_changes_between_members_as_percent_of_their_mean_size": 11.4}}}, {"quantity": "the saddle's energy from the gas, in eV", "methods_and_checks": ["Plane-wave PAW DFT on slabs in the DFT code, with no zero-point terms. A learned potential proposed the structures, r²SCAN+rVV10 converged them, and any other method is a single point on those. This sort of step missed our check against measurements. Against 4 measured apparent activation energies, of silanes with silica's OH and of water with Al–CH₃, with zero-point terms added, r²SCAN+rVV10 was off by 0.27 eV on average (31% of their mean size), and too low in 2. On the same structures the error was 0.26 eV (30%) in HSE06-D3(BJ), 0.28 eV (33%) in rev-vdW-DF2, 0.48 eV (56%) in RPBE. Of 5 differences over 0.3 eV between those cases, r²SCAN+rVV10 had the right sign in 3, and was off by 0.45 eV (55%) on average. One reference was measured in supercritical CO₂, and one is our slope through two measured rates. No barrier of a metal precursor, or on a nitride, was checked. As a rough test of energies, one molecule's ligand exchanges in r²SCAN+rVV10 released this share of a whole cycle's measured heat, which includes the film's condensation: 72% for Al₂O₃. RPBE has no dispersion term, so can put a state that dispersion binds, as it does a large adsorbed molecule, far too high. The methods' agreement is therefore also counted without it. A value “on a cluster” is a hybrid's on the slab, corrected to the named method on a cluster that is cut from it, and so isn't independent of that hybrid's."], "members": [{"member": "Me", "r²SCAN+rVV10": 0.84, "CCSD(T) on a cluster": 1.01, "HSE06-D3(BJ)": 0.91, "rev-vdW-DF2": 0.82, "RPBE": 1.99, "ωB97M-V": 0.91}, {"member": "NC₄H₈", "note": "Its own record lists a doubt.", "r²SCAN+rVV10": -0.59, "CCSD(T) on a cluster": -0.59, "HSE06-D3(BJ)": -0.57, "rev-vdW-DF2": -0.51, "RPBE": 0.72, "ωB97M-V": -0.64}], "agreement": {"margin": 0.03, "all methods but CCSD(T) on a cluster and RPBE": {"on_each_member's_sign": {"agree": 2, "disagree": 0}, "on_each_pair's_order": {"agree": 1, "disagree": 0}}, "all methods": {"on_each_member's_sign": {"agree": 1, "disagree": 1}, "on_each_pair's_order": {"agree": 1, "disagree": 0}}, "HSE06-D3(BJ) against r²SCAN+rVV10": {"on_each_member's_sign": {"agree": 2, "disagree": 0}, "on_each_pair's_order": {"agree": 1, "disagree": 0}, "mean_difference": 0.045, "mean_absolute_difference_as_percent_of_the_mean_size": 6.3, "mean_absolute_difference_in_changes_between_members_as_percent_of_their_mean_size": 3.5}, "rev-vdW-DF2 against r²SCAN+rVV10": {"on_each_member's_sign": {"agree": 2, "disagree": 0}, "on_each_pair's_order": {"agree": 1, "disagree": 0}, "mean_difference": 0.03, "mean_absolute_difference_as_percent_of_the_mean_size": 7.0, "mean_absolute_difference_in_changes_between_members_as_percent_of_their_mean_size": 7.0}, "ωB97M-V against r²SCAN+rVV10": {"on_each_member's_sign": {"agree": 2, "disagree": 0}, "on_each_pair's_order": {"agree": 1, "disagree": 0}, "mean_difference": 0.01, "mean_absolute_difference_as_percent_of_the_mean_size": 8.4, "mean_absolute_difference_in_changes_between_members_as_percent_of_their_mean_size": 8.4}, "CCSD(T) on a cluster against r²SCAN+rVV10": {"on_each_member's_sign": {"agree": 2, "disagree": 0}, "on_each_pair's_order": {"agree": 1, "disagree": 0}, "mean_difference": 0.085, "mean_absolute_difference_as_percent_of_the_mean_size": 11.9, "mean_absolute_difference_in_changes_between_members_as_percent_of_their_mean_size": 11.9}, "RPBE against r²SCAN+rVV10": {"on_each_member's_sign": {"agree": 1, "disagree": 1}, "on_each_pair's_order": {"agree": 1, "disagree": 0}, "mean_difference": 1.23, "mean_absolute_difference_as_percent_of_the_mean_size": 172.0, "mean_absolute_difference_in_changes_between_members_as_percent_of_their_mean_size": 11.2}}}, {"quantity": "the adsorption energy, in eV", "methods_and_checks": ["Plane-wave PAW DFT on slabs in the DFT code, with no zero-point terms. A learned potential proposed the structures, r²SCAN+rVV10 converged them, and any other method is a single point on those. This sort of step missed our check against measurements. Against 4 measured apparent activation energies, of silanes with silica's OH and of water with Al–CH₃, with zero-point terms added, r²SCAN+rVV10 was off by 0.27 eV on average (31% of their mean size), and too low in 2. On the same structures the error was 0.26 eV (30%) in HSE06-D3(BJ), 0.28 eV (33%) in rev-vdW-DF2, 0.48 eV (56%) in RPBE. Of 5 differences over 0.3 eV between those cases, r²SCAN+rVV10 had the right sign in 3, and was off by 0.45 eV (55%) on average. One reference was measured in supercritical CO₂, and one is our slope through two measured rates. No barrier of a metal precursor, or on a nitride, was checked. As a rough test of energies, one molecule's ligand exchanges in r²SCAN+rVV10 released this share of a whole cycle's measured heat, which includes the film's condensation: 72% for Al₂O₃. RPBE has no dispersion term, so can put a state that dispersion binds, as it does a large adsorbed molecule, far too high. The methods' agreement is therefore also counted without it. A value “on a cluster” is a hybrid's on the slab, corrected to the named method on a cluster that is cut from it, and so isn't independent of that hybrid's."], "members": [{"member": "Me", "r²SCAN+rVV10": -1.06, "CCSD(T) on a cluster": -1.02, "HSE06-D3(BJ)": -1.07, "rev-vdW-DF2": -0.99, "RPBE": 0.02, "ωB97M-V": -1.01}, {"member": "NC₄H₈", "note": "Its own record lists a doubt.", "r²SCAN+rVV10": -1.09, "CCSD(T) on a cluster": -1.05, "HSE06-D3(BJ)": -1.11, "rev-vdW-DF2": -1.01, "RPBE": 0.07, "ωB97M-V": -1.04}], "agreement": {"margin": 0.03, "all methods but CCSD(T) on a cluster and RPBE": {"on_each_member's_sign": {"agree": 2, "disagree": 0}, "on_each_pair's_order": {"agree": 0, "disagree": 0, "too_close_to_tell": 1}}, "all methods": {"on_each_member's_sign": {"agree": 0, "disagree": 1, "too_close_to_tell": 1}, "on_each_pair's_order": {"agree": 0, "disagree": 1}}, "HSE06-D3(BJ) against r²SCAN+rVV10": {"on_each_member's_sign": {"agree": 2, "disagree": 0}, "on_each_pair's_order": {"agree": 0, "disagree": 0, "too_close_to_tell": 1}, "mean_difference": -0.015, "mean_absolute_difference_as_percent_of_the_mean_size": 1.4, "mean_absolute_difference_in_changes_between_members_as_percent_of_their_mean_size": 33.3}, "rev-vdW-DF2 against r²SCAN+rVV10": {"on_each_member's_sign": {"agree": 2, "disagree": 0}, "on_each_pair's_order": {"agree": 0, "disagree": 0, "too_close_to_tell": 1}, "mean_difference": 0.075, "mean_absolute_difference_as_percent_of_the_mean_size": 7.0, "mean_absolute_difference_in_changes_between_members_as_percent_of_their_mean_size": 33.3}, "ωB97M-V against r²SCAN+rVV10": {"on_each_member's_sign": {"agree": 2, "disagree": 0}, "on_each_pair's_order": {"agree": 0, "disagree": 0, "too_close_to_tell": 1}, "mean_difference": 0.05, "mean_absolute_difference_as_percent_of_the_mean_size": 4.7, "mean_absolute_difference_in_changes_between_members_as_percent_of_their_mean_size": 0.0}, "CCSD(T) on a cluster against r²SCAN+rVV10": {"on_each_member's_sign": {"agree": 2, "disagree": 0}, "on_each_pair's_order": {"agree": 0, "disagree": 0, "too_close_to_tell": 1}, "mean_difference": 0.04, "mean_absolute_difference_as_percent_of_the_mean_size": 3.7, "mean_absolute_difference_in_changes_between_members_as_percent_of_their_mean_size": 0.0}, "RPBE against r²SCAN+rVV10": {"on_each_member's_sign": {"agree": 0, "disagree": 1, "too_close_to_tell": 1}, "on_each_pair's_order": {"agree": 0, "disagree": 0, "too_close_to_tell": 1}, "mean_difference": 1.12, "mean_absolute_difference_as_percent_of_the_mean_size": 104.2, "mean_absolute_difference_in_changes_between_members_as_percent_of_their_mean_size": 266.7}}}, {"quantity": "the reaction energy, in eV", "methods_and_checks": ["Plane-wave PAW DFT on slabs in the DFT code, with no zero-point terms. A learned potential proposed the structures, r²SCAN+rVV10 converged them, and any other method is a single point on those. This sort of step missed our check against measurements. Against 4 measured apparent activation energies, of silanes with silica's OH and of water with Al–CH₃, with zero-point terms added, r²SCAN+rVV10 was off by 0.27 eV on average (31% of their mean size), and too low in 2. On the same structures the error was 0.26 eV (30%) in HSE06-D3(BJ), 0.28 eV (33%) in rev-vdW-DF2, 0.48 eV (56%) in RPBE. Of 5 differences over 0.3 eV between those cases, r²SCAN+rVV10 had the right sign in 3, and was off by 0.45 eV (55%) on average. One reference was measured in supercritical CO₂, and one is our slope through two measured rates. No barrier of a metal precursor, or on a nitride, was checked. As a rough test of energies, one molecule's ligand exchanges in r²SCAN+rVV10 released this share of a whole cycle's measured heat, which includes the film's condensation: 72% for Al₂O₃. RPBE has no dispersion term, so can put a state that dispersion binds, as it does a large adsorbed molecule, far too high. The methods' agreement is therefore also counted without it. A value “on a cluster” is a hybrid's on the slab, corrected to the named method on a cluster that is cut from it, and so isn't independent of that hybrid's."], "members": [{"member": "Me", "r²SCAN+rVV10": -2.13, "HSE06-D3(BJ)": -2.12, "rev-vdW-DF2": -2.02, "RPBE": -1.2, "ωB97M-V": -2.09}, {"member": "NC₄H₈", "note": "Its own record lists a doubt. In RPBE another of its products lies lower.", "r²SCAN+rVV10": -0.95, "HSE06-D3(BJ)": -1.02, "rev-vdW-DF2": -0.87, "RPBE": -0.61, "ωB97M-V": -0.96}], "agreement": {"margin": 0.03, "all methods but RPBE": {"on_each_member's_sign": {"agree": 2, "disagree": 0}, "on_each_pair's_order": {"agree": 1, "disagree": 0}}, "all methods": {"on_each_member's_sign": {"agree": 2, "disagree": 0}, "on_each_pair's_order": {"agree": 1, "disagree": 0}}, "HSE06-D3(BJ) against r²SCAN+rVV10": {"on_each_member's_sign": {"agree": 2, "disagree": 0}, "on_each_pair's_order": {"agree": 1, "disagree": 0}, "mean_difference": -0.03, "mean_absolute_difference_as_percent_of_the_mean_size": 2.6, "mean_absolute_difference_in_changes_between_members_as_percent_of_their_mean_size": 6.8}, "rev-vdW-DF2 against r²SCAN+rVV10": {"on_each_member's_sign": {"agree": 2, "disagree": 0}, "on_each_pair's_order": {"agree": 1, "disagree": 0}, "mean_difference": 0.095, "mean_absolute_difference_as_percent_of_the_mean_size": 6.2, "mean_absolute_difference_in_changes_between_members_as_percent_of_their_mean_size": 2.5}, "ωB97M-V against r²SCAN+rVV10": {"on_each_member's_sign": {"agree": 2, "disagree": 0}, "on_each_pair's_order": {"agree": 1, "disagree": 0}, "mean_difference": 0.015, "mean_absolute_difference_as_percent_of_the_mean_size": 1.6, "mean_absolute_difference_in_changes_between_members_as_percent_of_their_mean_size": 4.2}, "RPBE against r²SCAN+rVV10": {"on_each_member's_sign": {"agree": 2, "disagree": 0}, "on_each_pair's_order": {"agree": 1, "disagree": 0}, "mean_difference": 0.635, "mean_absolute_difference_as_percent_of_the_mean_size": 41.2, "mean_absolute_difference_in_changes_between_members_as_percent_of_their_mean_size": 50.0}}}]}